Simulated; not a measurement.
{"formula": "YMnSi", "space_group": "Pnma", "property": "magnetic ground state among collinear orders", "method": {"name": "r²SCAN", "program": "dft", "known_error": "On metals of V to Ni other than oxides and halides in our tests, it told rightly whether a magnet has a net moment or is an antiferromagnet in 82 of 96, made strong magnets' net moments 14% too large on average, and gave moments to 13 of 22 that have no magnetic order. Its competing phases and elements may have used one too. Put on one zero, their energies agreed within 0.13 meV per atom in nine of ten, but about one magnetic run in fifty ended in another state."}, "notes": ["The moments are spins alone, and a site's is that within a sphere whose radius is about 0.4 of its atom's shortest bond.", "r²SCAN can give a metal moments that are too large, or that the real one lacks, and can choose the wrong order.", "r²SCAN's large moments on Mn made several metals' volumes over 5% too large in our tests."], "caution": "Some of these results are doubtful; see the notes after them.", "structure": {"cell": {"a": 6.983, "b": 4.123, "c": 7.997}, "sites": [["Y", "4c", 0.018, 0.25, 0.1836], ["Mn", "4c", 0.1445, 0.25, 0.5619], ["Si", "4c", 0.2795, 0.25, 0.8864]], "relaxed_in": "r²SCAN", "starting_structure": "a calculated one from the Materials Cloud three-dimensional crystals database, as copied in the data set Massive Atomic Diversity"}, "values": {"magnetic_order": "antiferromagnetic", "kind_of_order_is_decided_in_this_method": true, "net_moment_μB_per_formula_unit": 0.0, "site_moments_μB": {"Y": [0.05, -0.05], "Mn": [3.65, -3.65]}, "list_of_orders": [{"order": "the ground state's order (spins opposed in all of the Mn–Mn pairs at 2.94 Å and none at 4.74 Å)", "energy_meV_per_magnetic_atom": -83}, {"order": "spins opposed in all of the Mn–Mn pairs at 2.94 Å and half at 4.74 Å", "energy_meV_per_magnetic_atom": -79}, {"order": "spins opposed in all of the Mn–Mn pairs at 2.94 Å and all at 4.74 Å", "energy_meV_per_magnetic_atom": -72}, {"order": "spins opposed in half of the Mn–Mn pairs at 2.94 Å and half at 4.74 Å", "energy_meV_per_magnetic_atom": -59}, {"order": "parallel spins", "energy_meV_per_magnetic_atom": 0}]}, "ground_state": {"method": "r²SCAN", "program": "dft", "energy_above_hull_meV_per_atom": 16}, "notes_on_the_results": {"notes": ["By their coarse meshes of k-points, the list's energies can be several meV off.", "The crystal lies 16 meV per atom above another structure of this formula, one from the Materials Project in space group P4/nmm.", "Spins are opposed in all of the Mn–Mn pairs at 3.05 Å and in none at 4.12 Å. The spins form alternating (010) layers, 2.1 Å apart.", "This is the lowest state found from 17 collinear starts. The list's distances and energies, per Mn, are from rougher runs with fewer k-points, on the structure relaxed from parallel spins. With the two compared states relaxed and with the full k-points, this state lies 119 meV per Mn below parallel spins. The list leaves out further states, from −56 up.", "By our own fit to the orders' energies, the couplings compete. So a non-collinear order, which this search leaves out, may be lower."]}}